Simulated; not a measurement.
{"formula": "Ca2Pd2Zn", "space_group": "C2/c", "property": "orbital make-up of the electronic states", "method": {"name": "r²SCAN, with Löwdin's projections of the states", "program": "our DFT code", "known_error": "In our tests on 61 crystals, our DFT code and VASP agreed within 0.05 eV on a centre and 1 point on a share nine times in ten, but another choice of orbitals often changes a share by 10 to 60% of itself, and typically moves a centre by 0.1 eV, or by 0.3 for an early metal's d and 0.7 for a metal's p."}, "notes": ["Our DFT code projects the states on free atoms' orbitals, made orthogonal by Löwdin's method, and our own script averages over energy, so counts and shares are approximate.", "A shell's centre is the mean energy of the middle 80% of its filled states, over all its element's atoms, and its marks are the means around their 10% and 90% points. Its count includes its share of the bonds, so a formally empty shell has one too.", "In our tests against measurement (in arXiv:1505.05245 and arXiv:2007.11150), r²SCAN put the d states of Zn and Cd 1.6 to 3.2 eV too high.", "Energies are from the Fermi level, and states are counted down to −12 eV, or −17 for Zn 3d. A shell may have gaps between its marks, so its centre is a mean and needn't be a level. Weight in a distant band can pull a mark far out, and the centre too.", "Densities of states are of both spins, and are converged to about 5%, except beside narrow peaks and in dips. Those at the Fermi level are averaged over about 0.1 eV, so beside a steep edge they take in its tail.", "The empty d shell of Ca is projected on for the shares, and not for the counts.", "The d shell of Ca is wide enough to take in part of the neighbours' states, so its weight at the Fermi level can be too high."], "caution": "Some of these results are doubtful; see the notes after them.", "structure": {"cell": {"a": 9.914, "b": 5.624, "c": 7.864, "beta": 103.73}, "sites": [["Ca", "8f", 0.1495, 0.1374, 0.1493], ["Pd", "8f", 0.1295, 0.3664, 0.5047], ["Zn", "4e", 0, 0.6297, 0.25]], "relaxed_in": "r²SCAN", "starting_structure": "a calculated one from the Alexandria database"}, "values": {"filled_shells": {"Pd 4d": {"electrons_per_atom": 9.6, "centre_eV": -3.07, "lower_mark_eV": -4.0, "upper_mark_eV": -2.1}, "Zn 3d": {"electrons_per_atom": 10.0, "centre_eV": -7.27, "lower_mark_eV": -7.4, "upper_mark_eV": -7.2}}, "states_at_the_fermi_level_per_eV_per_atom": 0.42, "mean_states_per_eV_per_atom_in_ranges_from_the_fermi_level": {"−1.5 to 0 eV": 0.33, "−0.3 to 0 eV": 0.38, "0 to 0.3 eV": 0.44, "0 to 1.5 eV": 0.53}, "shares_at_the_fermi_level_percent": {"Ca 3d": 32, "Pd 4d": 11, "the rest": 57}, "states_at_the_fermi_level_per_eV_per_atom_of_its_element": {"Ca 3d": 0.34, "Pd 4d": 0.11, "Zn 3d": 0.008}}, "ground_state": {"method": "r²SCAN", "program": "our DFT code", "energy_above_hull_meV_per_atom": 9, "magnetic_order": "none"}, "notes_on_the_results": {"notes": ["Within 1.5 eV of the Fermi level the density of states, per eV and atom and averaged over about 0.1 eV, is highest (0.72) at +1.35 eV. Within 1.5 eV of the Fermi level it is lowest (0.29) at −0.90 eV.", "The rest of the states lies in shells that aren't named, such as most elements' outer s, or in no orbital, as between the atoms. At the Fermi level it is so large that the named shells are a poor description. Most metals' empty p shells aren't projected on, so their neighbours' counts and shares take in part of that weight.", "The remaining notes are on the crystal's structure and ground state.", "The crystal lies 9 meV per atom above another structure of this formula, one built by analogy with a form of Ca₂MgPd₂, in space group Immm."]}, "run_times": {"this_property": ["Our DFT code, r²SCAN single point with density of states, 2 runs (10 atoms, 320 k-points, 1,764-point k-mesh for the density of states): 49 to 54 s each on 16 vCPUs (AMD EPYC).", "Of these, the runs added for the analysis of the shells (methods run: r²SCAN) used 14 vCPU-minutes.", "Of these, the runs added for the analysis of the Fermi level (methods run: r²SCAN) used 13 vCPU-minutes.", "A calculation may also rest on runs that weren't added for it."]}}